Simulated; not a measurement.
{"formula": "DyRh3B2", "space_group": "P6/mmm", "property": "surface energy and work function", "of": {"face": "(1 1 -2 1)", "termination": "half a plane of Rh, with DyRh2B2 at 1.02 Å beneath it as cut"}, "method": {"name": "r²SCAN on a slab", "program": "our DFT code", "known_error": "In our r²SCAN tests, work functions were 0.2 eV too low on average and up to 0.7 (37 faces of 16 crystals), and five elements' mean surface energies within 21% of measurement; compounds' are untested."}, "notes": ["The surface stress is rough: in our test on one face of a metal, it went from 0.8 to 1.9 N/m with the mesh and the thickness.", "The cut leaves half of one plane on each side, and a face that ends in a whole plane can have very different values.", "The slab is bare and stoichiometric. A learned potential (PET-OMat) chose its cut and starting positions, from which r²SCAN relaxed it. A reconstruction may have been missed, and no other thickness was tried.", "The remaining notes are on the crystal's structure and ground state.", "Dy is calculated as trivalent, with its 4f electrons held in the core, so their moment and levels are left out. Its PAW file is pslibrary's, regenerated with an added f projector that was set by agreement with VASP."], "structure": {"cell": {"a": 5.385, "c": 3.112}, "sites": [["Dy", "1a", 0, 0, 0], ["Rh", "3g", 0.5, 0, 0.5], ["B", "2c", "1/3", "2/3", 0]], "relaxed_in": "r²SCAN", "starting_structure": "a calculated one from the Materials Project", "slab": {"atoms": 72, "thickness_A": 12.2, "surface_cell": {"a": 8.23, "b": 9.33, "gamma": 90.0}}}, "values": {"surface_energy_J_per_m2": 1.93, "work_function_eV": 4.25, "tensile_surface_stress_averaged_over_directions_N_per_m": 2.4, "outer_atoms_move_out_from_slab_middle_A": {"Rh": -0.34}}, "ground_state": {"method": "r²SCAN", "program": "our DFT code", "energy_above_hull_meV_per_atom": 0, "magnetic_order_without_4f_moments": "none"}, "notes_on_the_results": {"notes": ["The cut breaks 20.8 Dy–Rh (3.11 Å), 18.2 Rh–Rh (2.69 to 3.11 Å), 15.6 Rh–B (2.20 Å), 10.4 Dy–B (3.11 Å) and 2.6 Dy–Dy (3.11 Å) bonds per nm², for the two new faces together.", "Another cut of this face gives 1.94 J/m², as the mean of its two sides."]}, "run_times": {"this_property": ["The learned potential PET-OMat, first guess at the structure, which DFT may not use (6 atoms): 9 s on 4 vCPUs (AMD EPYC).", "The learned potential PET-OMat, screening and relaxations of candidate slabs, 3 runs (at most 112 atoms): from 33 s (1 face) to 2.9 min (11 faces) on 16 vCPUs (Intel Xeon), summing to 4.6 min.", "Our DFT code, r²SCAN relaxation in a fixed cell, 6 runs (cell with vacuum): from 22 s (18 atoms, 84 k-points, 4 steps) to 1.9 min (72 atoms, 20 k-points, 7 steps) on 16 vCPUs (AMD EPYC), summing to 7.6 min.", "Our DFT code, r²SCAN single point, 8 runs: from 21 s (12 atoms, 1,386 k-points) to 2.5 min (60 atoms, 66 k-points, cell with vacuum) on 16 vCPUs (AMD EPYC), summing to 10 min.", "Our DFT code, r²SCAN single point, 2 runs (6 atoms): 46 s (2,592 k-points) and 49 s (2,772 k-points) on 4 vCPUs (AMD EPYC).", "Together these used 6.1 vCPU-hours.", "These runs were for 6 cuts of its faces together."]}}